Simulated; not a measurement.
{"formula": "Hf2RhIr", "space_group": "Cmcm", "property": "Bader charges", "method": {"name": "r²SCAN, with Bader's analysis of the density", "program": "our DFT code", "known_error": "In our tests on over 100 crystals, our DFT code's and VASP's mean charges of an element differed by 0.01 e in the median, and by about 0.3 e at most, in perchlorates, where our DFT code's match a calculation with all the electrons."}, "notes": ["Sites are numbered by element in the order of the structure's list, and are given only where an element's atoms differ by 0.05 e or more.", "A Bader charge is not an oxidation state: in a salt it's usually smaller, and in an alloy it also counts how the atoms share the space.", "Our own script averages the atoms' charges, and gives any maximum of the density on a bond between two like atoms of a non-metal or metalloid to those atoms.", "Electrons between the atoms, as in an electride, count as an atom's unless the density has a maximum there.", "The values leave out spin–orbit coupling."], "structure": {"cell": {"a": 3.308, "b": 19.48, "c": 4.384}, "sites": [["Hf", "4c", 0, 0.0608, 0.25], ["Hf", "4c", 0, 0.8061, 0.25], ["Rh", "4c", 0, 0.6685, 0.25], ["Ir", "4c", 0, 0.4423, 0.25]], "relaxed_in": "r²SCAN", "starting_structure": "a calculated one from the Open Quantum Materials Database"}, "values": {"mean_charges_e": {"Hf": 1.73, "Rh": -1.76, "Ir": -1.7}, "charges_of_unlike_sites_e": {"Hf1": 1.77, "Hf2": 1.7}, "mean_basin_volumes_Å3": {"Hf": 12.9, "Rh": 22.4, "Ir": 22.4}}, "ground_state": {"method": "r²SCAN", "program": "our DFT code", "energy_above_hull_meV_per_atom": 43, "magnetic_order": "none"}, "notes_on_the_results": {"notes": ["The remaining notes are on the crystal's structure and ground state.", "The crystal lies 43 meV per atom above another structure of this formula, one from OQMD in space group Cmcm too but with its atoms arranged differently."]}, "run_times": {"this_property": ["Our DFT code, r²SCAN single point with Bader charges (8 atoms, 640 k-points): 72 s on 4 vCPUs (Intel Xeon)."]}}